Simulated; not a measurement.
{"formula": "Y2O3", "space_group": "Ia-3", "property": "relaxed structure and ground state", "method": {"name": "RPBE", "program": "dft", "in_general": "The crystal is relaxed with density functional theory in a plane-wave PAW code, using RPBE, a GGA functional, with spin. DFT starts from a learned potential's guess (PET-MAD or PET-OMat) where that lies near the starting structure, and from the starting structure too where the guess goes far. A few collinear magnetic orders are tried wherever a moment survives, and the relaxation keeps the starting symmetry unless such an order lowers it. All this is at 0 K, for perfectly ordered crystals, without zero-point energy, spin–orbit coupling, a Hubbard U or long-range dispersion forces."}, "values": {"volume_Å3_per_atom": 15.5, "density_g_per_cm3": 4.84, "formation_energy_eV_per_atom": -3.412, "band_gap_eV": 4.23, "least_direct_gap_eV": 4.25, "magnetic_order": "none"}, "structure": {"cell": {"a": 10.744}, "sites": [["Y", "8a", 0, 0, 0], ["Y", "24d", 0.2829, 0, 0.25], ["O", "48e", 0.0982, 0.1408, 0.63]], "relaxed_in": "RPBE", "starting_structure": "a measured one from the Crystallography Open Database", "before_relaxation": {"space_group": "Ia-3", "cell": {"a": 10.604}, "sites": [["Y", "8a", 0, 0, 0], ["Y", "24d", 0.2824, 0, 0.25], ["O", "48e", 0.0985, 0.1405, 0.6306]]}}, "measured": ["Measured at 295 K: a = 10.604 Å (Ferreira et al., Journal of Synchrotron Radiation, 2005; COD 1513300). The relaxed volume is 4.0% larger. In the measured cell, the relaxed fractional coordinates put every atom within 0.01 Å of its measured place."], "notes_on_the_results": {"notes": ["Relaxed Y₂O₃: space group Ia-3, 40 atoms in the primitive cell, 15.50 Å³ per atom, 4.84 g/cm³", "Neighbours: Y1 has 6 O at 2.31 Å [YO₆ octahedron, angles 80 to 100°]. Y2 has 6 O (2 at 2.28, 2 at 2.30 and 2 at 2.36 Å). O has 4 Y at 2.28 to 2.36 Å. The shortest Y–Y distance is 3.56 Å.", "Formation energy: −3.412 eV per atom, from hcp Y (space group P6_3/mmc) and O₂ molecules.", "Magnetism: no moments survive from a start with parallel spins.", "Band gap (RPBE): 4.23 eV, indirect, from a point near k = (0.5, 0, 0) to Γ. At their nearest, the two edges' k-points lie 0.29 Å⁻¹ apart. The least direct gap is 4.25 eV, at Γ. Here k is in the reciprocal axes of the conventional cell."]}, "run_times": {"this_calculation": ["The learned potential PET-MAD, first guess at the structure, which DFT may not use (40 atoms): 13 s on 4 vCPUs (AMD EPYC).", "RPBE single point, 2 runs (40 atoms): 14 s (4×4×4 k-mesh) and 29 s (3×3×3 k-mesh, spin-polarised) on 4 vCPUs (AMD EPYC).", "RPBE relaxation (40 atoms, 3×3×3 k-mesh, 6 steps): 37 s on 16 vCPUs (AMD EPYC).", "RPBE single point with band energies, 2 runs (40 atoms, 3×3×3 k-mesh): 10 s (bands at 26 k-points) and 10 s (bands at 12 k-points) on 16 vCPUs (AMD EPYC).", "Together these used 19 vCPU-minutes."]}}